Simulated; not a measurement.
{"formula": "SnCl4·3H2O", "space_group": "P2_1/c", "property": "electric field gradients and quadrupole couplings", "method": {"name": "r²SCAN+rVV10", "program": "dft", "known_error": "In our tests on 74 crystals, 83 quadrupole couplings of various elements lay typically 10% from the measured ones, and within 25% four times in five, though small ones can be far off."}, "notes": ["The gradients are for atoms at rest. Vzz is the tensor's principal value of largest size. A coupling is the size of eQVzz/h, for the isotope's tabulated quadrupole moment Q (Stone, IAEA, INDC(NDS)-0833, 2021). A site's number counts its element's sites in the structure's order.", "Spin–orbit coupling is left out, which can move the gradients at and beside Sn. In our tests it moved some heavy elements' by next to nothing, and Bi's in Bi₂Se₃ by over half.", "Our tests had no ²H. Where water or a CH₃, NH₃ or NH₄ group turns, a measured coupling is an average, and can be far smaller.", "The remaining notes are on the crystal's structure and ground state.", "In a crystal of molecules, the gap in r²SCAN+rVV10 was typically 35 to 45% narrower than by G₀W₀ in our tests."], "values": {"sites": {"Sn": {"Vzz_1e21_V_per_m2": -8.64, "asymmetry": 0.26}, "O1": {"Vzz_1e21_V_per_m2": -15.3, "asymmetry": 0.44, "isotope": "17O", "quadrupole_coupling_size_MHz": 9.47, "highest_NQR_line_MHz": 2.75}, "O2": {"Vzz_1e21_V_per_m2": -12.5, "asymmetry": 0.58, "isotope": "17O", "quadrupole_coupling_size_MHz": 7.74, "highest_NQR_line_MHz": 2.2}, "O3": {"Vzz_1e21_V_per_m2": -13.2, "asymmetry": 0.8, "isotope": "17O", "quadrupole_coupling_size_MHz": 8.16, "highest_NQR_line_MHz": 2.23}, "H1": {"Vzz_1e21_V_per_m2": 3.52, "asymmetry": 0.12, "isotope": "2H", "quadrupole_coupling_size_MHz": 0.243, "highest_NQR_line_MHz": 0.19}, "H2": {"Vzz_1e21_V_per_m2": 3.65, "asymmetry": 0.14, "isotope": "2H", "quadrupole_coupling_size_MHz": 0.252, "highest_NQR_line_MHz": 0.198}, "H3": {"Vzz_1e21_V_per_m2": 2.76, "asymmetry": 0.18, "isotope": "2H", "quadrupole_coupling_size_MHz": 0.191, "highest_NQR_line_MHz": 0.152}, "H4": {"Vzz_1e21_V_per_m2": 2.63, "asymmetry": 0.15, "isotope": "2H", "quadrupole_coupling_size_MHz": 0.182, "highest_NQR_line_MHz": 0.143}, "H5": {"Vzz_1e21_V_per_m2": 3.88, "asymmetry": 0.1, "isotope": "2H", "quadrupole_coupling_size_MHz": 0.268, "highest_NQR_line_MHz": 0.208}, "H6": {"Vzz_1e21_V_per_m2": 3.72, "asymmetry": 0.11, "isotope": "2H", "quadrupole_coupling_size_MHz": 0.257, "highest_NQR_line_MHz": 0.2}, "Cl1": {"Vzz_1e21_V_per_m2": 17.6, "asymmetry": 0.13, "Vzz_axis": "towards a neighbouring Sn", "isotope": "35Cl", "quadrupole_coupling_size_MHz": 34.8, "highest_NQR_line_MHz": 17.4}, "Cl2": {"Vzz_1e21_V_per_m2": 18.0, "asymmetry": 0.05, "Vzz_axis": "towards a neighbouring Sn", "isotope": "35Cl", "quadrupole_coupling_size_MHz": 35.5, "highest_NQR_line_MHz": 17.8}, "Cl3": {"Vzz_1e21_V_per_m2": 16.4, "asymmetry": 0.24, "Vzz_axis": "towards a neighbouring Sn", "isotope": "35Cl", "quadrupole_coupling_size_MHz": 32.4, "highest_NQR_line_MHz": 16.4}, "Cl4": {"Vzz_1e21_V_per_m2": 20.6, "asymmetry": 0.05, "Vzz_axis": "towards a neighbouring Sn", "isotope": "35Cl", "quadrupole_coupling_size_MHz": 40.6, "highest_NQR_line_MHz": 20.3}}}, "structure": {"cell": {"a": 6.247, "b": 10.924, "c": 11.774, "beta": 90.25}, "sites": [["Sn", "4e", 0.123, 0.2433, 0.3397], ["O", "4e", 0.0273, 0.6227, 0.7669], ["O", "4e", 0.0405, 0.6587, 0.5266], ["O", "4e", 0.3161, 0.7075, 0.9122], ["H", "4e", 0.0594, 0.1367, 0.0346], ["H", "4e", 0.055, 0.0523, 0.7066], ["H", "4e", 0.1397, 0.6461, 0.8232], ["H", "4e", 0.1582, 0.7062, 0.4894], ["H", "4e", 0.3986, 0.652, 0.9601], ["H", "4e", 0.4235, 0.7555, 0.8719], ["Cl", "4e", 0.2066, 0.6331, 0.1857], ["Cl", "4e", 0.2544, 0.0936, 0.4736], ["Cl", "4e", 0.2814, 0.1399, 0.1776], ["Cl", "4e", 0.4029, 0.1144, 0.865]], "relaxed_in": "r²SCAN+rVV10", "starting_structure": "a measured one from the Crystallography Open Database"}, "ground_state": {"method": "r²SCAN+rVV10", "program": "dft", "energy_above_hull_meV_per_atom": 0, "magnetic_order": "none"}, "notes_on_the_results": {"notes": ["By Löwdin's projections, Cl1's p orbital along the axis of Vzz holds 1.61 electrons, and the two across it 1.92 each on average; Cl2's p orbital along the axis of Vzz holds 1.61 electrons, and the two across it 1.94 each on average; Cl4's p orbital along the axis of Vzz holds 1.58 electrons, and the two across it 1.94 each on average. These counts move charge from anions to cations, so they compare only between sites with like neighbours, and to about 0.03 electron. In our tests such counts followed large changes of a gradient, but not always those of about 10%."]}, "run_times": {"this_property": ["r²SCAN+rVV10 single point with electric field gradients (56 atoms, 54 k-points): 20 s on 16 vCPUs (AMD EPYC).", "r²SCAN+rVV10 single point (56 atoms, 54 k-points): 29 s on 16 vCPUs (AMD EPYC).", "Together these used 13 vCPU-minutes."]}}